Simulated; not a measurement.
{"formula": "GdCo5", "space_group": "P6/mmm", "property": "Bader charges", "method": {"name": "r²SCAN, with Bader's analysis of the density", "program": "our DFT code", "known_error": "In our tests on over 100 crystals, our DFT code's and VASP's mean charges of an element differed by 0.01 e in the median, and by about 0.3 e at most, in perchlorates, where our DFT code's match a calculation with all the electrons."}, "notes": ["A Bader charge is not an oxidation state: in a salt it's usually smaller, and in an alloy it also counts how the atoms share the space.", "Our own script averages the atoms' charges, and gives any maximum of the density on a bond between two like atoms of a non-metal or metalloid to those atoms.", "Electrons between the atoms, as in an electride, count as an atom's unless the density has a maximum there.", "The remaining notes are on the crystal's structure and ground state.", "r²SCAN can give a metal moments that are too large, or that the real one lacks, and can choose the wrong order."], "caution": "The crystal's structure or ground state is in some doubt; see the notes after the results.", "values": {"mean_charges_e": {"Gd": 1.49, "Co": -0.3}, "mean_basin_volumes_Å3": {"Gd": 16.4, "Co": 13.5}}, "structure": {"cell": {"a": 5, "c": 3.874}, "sites": [["Gd", "1a", 0, 0, 0], ["Co", "2c", "1/3", "2/3", 0], ["Co", "3g", 0.5, 0, 0.5]], "relaxed_in": "r²SCAN", "starting_structure": "a measured one from the Crystallography Open Database"}, "ground_state": {"method": "r²SCAN", "program": "our DFT code", "energy_above_hull_meV_per_atom": 0, "magnetic_order": "ferrimagnetic"}, "notes_on_the_results": {"notes": ["The remaining notes are on the crystal's structure and ground state.", "Learned potentials relaxed some other structures of this formula and put them higher, and DFT didn't calculate them, so one may still be lower.", "In its magnetic order, a distortion strains the crystal by up to 1.6% and shifts atoms by up to 0.06 Å, which is averaged out in the structure that is given.", "The search for the ground state has two passes, and its times and messages cover both. That descent is used where it ends clearly lower. The competing phases had no such descent, so a magnetic one may have a lower state too, which would raise the crystal against it.", "The filling of the orbitals can lower the symmetry, and so split sites and k-points that would be equivalent. The space group, polarity and names of k-points here are those of the structure with any slight distortion averaged out. To within 0.01 Å, the relaxed atoms themselves have the space group Cmmm."]}, "run_times": {"this_property": ["Our DFT code, r²SCAN single point with Bader charges (6 atoms, 1,100 k-points, spin-polarised): 1.8 min on 4 vCPUs (Intel Xeon)."]}}